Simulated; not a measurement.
{"formula": "Sr2SnSeS3", "space_group": "Ama2", "property": "Seebeck coefficient against doping and temperature", "of": {"carriers": "holes"}, "method": {"name": "Boltzmann equation at a constant relaxation time, on r²SCAN's bands with spin–orbit coupling and without rVV10", "program": "The DFT code and BoltzTraP2 26.3.1", "known_error": "In our only tests with gaps over 1 eV in r²SCAN, on three oxides and TiCoSb, whose gaps reach 2.2 eV, it fell short of all 14 measured coefficients, typically by a third. Our checks add no k-points between the lines that a note describes, so a value can occasionally be off by several times what they show, above all where many bands cross near an edge, as in a supercell."}, "notes": ["Each mass is that of one parabolic band with as many holes and the same conductivity or Seebeck coefficient.", "The values without an axis are for grains of all orientations side by side.", "While one sign of carrier conducts, the coefficient depends on how the relaxation time changes with energy, and not on its length. The second set of values has scattering in proportion to the density of states, which in doped crystals missed measurements by more, nearly always falling short, and sometimes had the wrong sign.", "The highest power factor is sought among the dopings of 10¹⁷ to 10²¹ per cm³ that give the coefficient the carriers' own sign, and leave the Fermi level within 0.5 eV of the gap.", "Doping only moves the Fermi level in the static crystal's bands, which is crude at 10²¹ per cm³. Phonon drag and polarons are left out, and whether the crystal can be so doped or so heated isn't calculated.", "The remaining notes are on the crystal's structure and ground state.", "The gap in r²SCAN+rVV10 is typically 20 to 30% too narrow, by our tests."], "values": {"net_doping_per_cm3": [1e+18, 1e+19, 1e+20, 1e+21], "seebeck_coefficient_microvolt_per_K": {"300 K": [587, 390, 200, 61], "600 K": [676, 477, 282, 103], "900 K": [722, 524, 326, 136]}, "seebeck_coefficient_with_scattering_by_density_of_states_microvolt_per_K": {"300 K": [535, 338, 149, -4], "600 K": [615, 416, 220, 39], "900 K": [665, 466, 269, 78]}, "seebeck_coefficient_by_axis_microvolt_per_K": {"a": {"300 K": [588, 390, 201, 61], "600 K": [674, 476, 280, 98], "900 K": [716, 517, 320, 126]}, "b": {"300 K": [580, 383, 192, 47], "600 K": [668, 470, 275, 104], "900 K": [728, 529, 333, 153]}, "c": {"300 K": [591, 393, 204, 71], "600 K": [686, 488, 293, 118], "900 K": [740, 541, 344, 158]}}, "conductivity_over_relaxation_time_1e18_per_ohm_m_s": {"300 K": [0.016, 0.16, 1.6, 12], "600 K": [0.012, 0.12, 1.2, 8.7], "900 K": [0.0086, 0.085, 0.83, 6.5]}, "conductivity_over_relaxation_time_by_axis_1e18_per_ohm_m_s": {"a": {"300 K": [0.032, 0.32, 3.1, 24], "600 K": [0.024, 0.24, 2.4, 18], "900 K": [0.017, 0.17, 1.6, 13]}, "b": {"300 K": [0.0076, 0.075, 0.73, 4.6], "600 K": [0.0054, 0.053, 0.51, 3.5], "900 K": [0.0037, 0.037, 0.36, 2.8]}, "c": {"300 K": [0.0083, 0.082, 0.81, 6.5], "600 K": [0.0066, 0.066, 0.64, 5.1], "900 K": [0.005, 0.05, 0.49, 4.0]}}, "fermi_level_below_the_valence_band_top_eV": {"300 K": [-0.11, -0.05, 0.02, 0.14], "600 K": [-0.29, -0.17, -0.05, 0.11], "900 K": [-0.5, -0.32, -0.14, 0.07]}, "conductivity_mass_in_electron_masses": {"300 K": [1.8, 1.8, 1.8, 2.4], "600 K": [2.3, 2.3, 2.4, 3.2], "900 K": [3.3, 3.3, 3.4, 4.3]}, "seebeck_mass_in_electron_masses": {"300 K": [2.1, 2.1, 2.1, 2.1], "600 K": [2.0, 2.0, 2.0, 1.9], "900 K": [2.0, 2.0, 1.9, 1.8]}, "highest_power_factor_over_relaxation_time_1e10_W_per_m_K2_s": {"300 K": 6.8, "600 K": 12, "900 K": 14}, "doping_at_that_power_factor_per_cm3": {"300 K": 2e+20, "600 K": 4e+20, "900 K": 5e+20}, "seebeck_coefficient_at_that_power_factor_microvolt_per_K": {"300 K": 145, "600 K": 177, "900 K": 189}, "gap_of_these_bands_eV": 2.65}, "structure": {"cell": {"a": 9.982, "b": 10.459, "c": 7.426}, "sites": [["Sr", "4a", 0, 0, 0], ["Sr", "4b", 0.25, 0.1976, 0.4287], ["Sn", "4b", 0.25, 0.2711, 0.9441], ["Se", "4b", 0.25, 0.0567, 0.7784], ["S", "4b", 0.25, 0.4383, 0.7232], ["S", "8c", 0.0549, 0.2684, 0.1337]], "relaxed_in": "r²SCAN+rVV10", "starting_structure": "a calculated one, made by putting other elements into a structure from the Materials Project or the Crystallography Open Database and relaxing it with the learned potential PET-OMat"}, "ground_state": {"method": "r²SCAN+rVV10", "program": "dft", "energy_above_hull_meV_per_atom": 42, "magnetic_order": "none"}, "notes_on_the_results": {"notes": ["The bands have a gap of 2.65 eV, against a gap of 2.65 eV without spin–orbit coupling.", "Within 0.3 eV of their top, the valence bands have maxima at the zone-boundary point k = (0, 1, 0) (one valley), at Γ (one valley, 0.14 eV lower), at Γ (one valley, 0.21 eV lower) and at the zone-boundary point k = (0.5, 0, 0) (one valley, in one spin–orbit branch, 0.21 eV lower). Here k is in the reciprocal axes of the conventional cell. Valleys with a barrier of under 15 meV between them count as one. Where the coupling parts the spins, a valley that is named for a point may lie beside it. Where two bands cross, the interpolation can make the crossing look like a valley.", "The sums count the calculated bands' states within 1.2 eV of the band edges, with BoltzTraP2's limit on the Fermi function's argument (fd._FD_XMAX) set to 60. For the second set, our script finds the mean squared velocity at each energy in bins of 0.005 meV, on up to eight randomly shifted k-meshes.", "BoltzTraP2 interpolated the bands from 283 k-points that symmetry leaves distinct, and misses further points near the edges by about 1 meV. The crystal's lattice planes lie up to 10.0 Å apart, so each k-point near a band edge was put on a line of 12 across the zone, at right angles to those planes. As a check, the sums were repeated with lines of half as many, and with a Fourier series that is smoother from one line to the next, each time with other random shifts. That changes the given tables of Seebeck coefficients and conductivities by 2% or less, with a coefficient's size taken as at least 86 μV/K and at most 500."]}, "run_times": {"this_property": ["r²SCAN single point, 2 runs (14 atoms): 14 s (32 k-points) and 28 s (96 k-points) on 4 vCPUs (AMD EPYC).", "r²SCAN single point with band energies (14 atoms, 32 k-points, bands at 54 k-points): 18 s on 16 vCPUs (AMD EPYC).", "r²SCAN single point with band energies (14 atoms, 32 k-points, bands at 18 k-points): 25 s on 4 vCPUs (AMD EPYC).", "r²SCAN+SOC single point with band energies, 3 runs (14 atoms, 32 k-points): from 29 s (bands at 24 k-points) to 69 s (bands at 92 k-points) on 16 vCPUs (AMD EPYC), summing to 2.1 min.", "r²SCAN+SOC single point with band energies (14 atoms, 32 k-points, bands at 191 k-points): 5.2 min on 16 vCPUs (Intel Xeon).", "BoltzTraP2, band interpolation and Boltzmann transport, 3 runs (14 atoms, 24 bands): from 26 s to 31 s (both of those: 283 irreducible k-points) on 4 vCPUs (AMD EPYC), summing to 83 s.", "BoltzTraP2, band interpolation and search for valleys (14 atoms, 24 bands, 98 irreducible k-points): 3 s on 4 vCPUs (AMD EPYC).", "Together these used 2.2 vCPU-hours."]}}